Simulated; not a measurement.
{"formula": "C17H19N", "space_group": "P-1", "property": "effective masses", "method": {"name": "r²SCAN+rVV10 without spin–orbit coupling or phonons, as the bare bands' conductivity masses, averaged over each edge's carriers at 300 K", "program": "The DFT code and BoltzTraP2 26.3.1"}, "notes": ["A carrier's mass is the harmonic mean over directions.", "The distance to the next band is the least at one k-point, among the states within 0.1 eV of the edge.", "A density-of-states mass gives the effective density of states at 300 K, and can lie under the conductivity mass where a band isn't parabolic.", "Values are capped at 50 mₑ. A heavier mass is only rough, and the interpolation's noise can make it far too light.", "Coordinates of k are in the reciprocal axes of the conventional cell.", "The remaining notes are on the crystal's structure and ground state.", "In a crystal of molecules, the gap in r²SCAN+rVV10 was typically 35 to 45% narrower than by G₀W₀ in our tests."], "caution": "Some of these results are doubtful; see the notes after them.", "structure": {"cell": {"a": 5.414, "b": 11.168, "c": 11.042, "alpha": 74.21, "beta": 88.77, "gamma": 81.12}, "sites": [["C", "2i", 0.0082, 0.0163, 0.3096], ["C", "2i", 0.0539, 0.9151, 0.2576], ["C", "2i", 0.1231, 0.7897, 0.0315], ["C", "2i", 0.1698, 0.1053, 0.2871], ["C", "2i", 0.1797, 0.6713, -0.0138], ["C", "2i", 0.1932, 0.4306, 0.3911], ["C", "2i", 0.1972, 0.5531, 0.0964], ["C", "2i", 0.202, 0.327, 0.4956], ["C", "2i", 0.2623, 0.9002, 0.1834], ["C", "2i", 0.3144, 0.7869, 0.1325], ["C", "2i", 0.3759, 0.0923, 0.2118], ["C", "2i", 0.3836, 0.5568, 0.1972], ["C", "2i", 0.3956, 0.4443, 0.3106], ["C", "2i", 0.3823, 0.7509, 0.5577], ["C", "2i", 0.3921, 0.6473, 0.6624], ["C", "2i", 0.4144, 0.2354, 0.5212], ["C", "2i", 0.422, 0.9902, 0.1607], ["H", "2i", 0.0633, 0.2046, 0.9276], ["H", "2i", 0.0704, 0.1548, 0.7245], ["H", "2i", 0.0138, 0.5458, 0.1396], ["H", "2i", 0.0375, 0.6715, 0.9174], ["H", "2i", 0.0282, 0.502, 0.3716], ["H", "2i", 0.0421, 0.3179, 0.5565], ["H", "2i", 0.1539, 0.9747, 0.6322], ["H", "2i", 0.1221, 0.8743, 0.9531], ["H", "2i", 0.1377, 0.1838, 0.3285], ["H", "2i", 0.2542, 0.4684, 0.0648], ["H", "2i", 0.2149, 0.8205, 0.536], ["H", "2i", 0.2321, 0.6367, 0.7231], ["H", "2i", 0.3584, 0.6711, 0.9373], ["H", "2i", 0.4234, 0.6728, 0.3078], ["H", "2i", 0.4236, 0.1538, 0.6021], ["H", "2i", 0.4135, 0.0212, 0.8954], ["H", "2i", 0.4292, 0.445, 0.8456], ["H", "2i", 0.5039, 0.1605, 0.1951], ["H", "2i", 0.4999, 0.7868, 0.0882], ["N", "2i", 0.3098, 0.6724, 0.2358]], "relaxed_in": "r²SCAN+rVV10", "starting_structure": "a measured one from the Crystallography Open Database"}, "values": {"electron_mass_mₑ": 2.5, "electron_masses_by_direction_mₑ": {"along a": 1.2, "normal to the ac plane": 4.4, "at 3° from c": 7.9}, "electron_density_of_states_mass_mₑ": 2.4, "effective_density_of_conduction_states_at_300_K_per_cm3": 9.5e+19, "conduction_bottom_at": "zone-boundary point k = (0, 0.5, 0)", "distance_to_the_next_conduction_band_eV": 0.06, "hole_mass_mₑ": 8.5, "hole_masses_by_direction_mₑ": {"at 5° from a": 4.3, "at 12° from [01−1]": 9.6, "at 7° from [011]": "over 50"}, "hole_density_of_states_mass_mₑ": 7.1, "effective_density_of_valence_states_at_300_K_per_cm3": 4.7e+20, "valence_top_at": "zone-boundary point k = (0.5, 0.5, 0.5)", "distance_to_the_next_valence_band_eV": 0.0}, "ground_state": {"method": "r²SCAN+rVV10", "program": "dft", "energy_above_hull_meV_per_atom": 125, "magnetic_order": "none"}, "notes_on_the_results": {"notes": ["Holes, whose edge lies at the zone-boundary point k = (0.5, 0.5, 0.5): 4.35 mₑ at 5° from a, 9.63 at 12° from [01−1] and 59 at 7° from [011], with a harmonic mean of 8.55. Their density-of-states mass, with all bands and valleys, is 7.06 mₑ. At the edge's own wavevector, the next band lies 0.11 eV lower. Among the states within 0.1 eV of the edge, that vertical distance falls to zero.", "HSE06 puts the valence top at zone-boundary point k = (0.5, 0, 0), so the holes' masses may differ from these.", "The remaining notes are on the crystal's structure and ground state.", "Its volume ends 9% smaller than in the measured structure from which it began. The calculation leaves out thermal and zero-point expansion."], "on_the_method": {"known_error": "We have no test on crystals of molecules or on bands as narrow as its holes', whose masses depend strongly on the functional, and whose real carriers often hop as small polarons."}}, "run_times": {"this_property": ["r²SCAN+rVV10 single point with band energies, 6 runs (74 atoms, 16 k-points): from 7 s (bands at 20 k-points) to 64 s (bands at 320 k-points) on 16 vCPUs, summing to 3.1 min.", "BoltzTraP2, band interpolation and Boltzmann transport (74 atoms, 6 bands, 323 irreducible k-points): 4 s on 4 vCPUs (Intel Xeon).", "Together these used 50 vCPU-minutes."]}}